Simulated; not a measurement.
{"formula": "Na3RhCl6", "space_group": "P-31c", "property": "orbital make-up of the electronic states", "method": {"name": "r²SCAN, with Löwdin's projections of the states", "program": "our DFT code", "known_error": "In our tests on 61 crystals, our DFT code and VASP agreed within 0.05 eV on a centre and 1 point on a share nine times in ten, but another choice of orbitals often changes a share by 10 to 60% of itself, and typically moves a centre by 0.1 eV, or by 0.3 for an early metal's d and 0.7 for a metal's p."}, "notes": ["Our DFT code projects the states on free atoms' orbitals, made orthogonal by Löwdin's method, and our own script averages over energy, so counts and shares are approximate.", "A shell's centre is the mean energy of the middle 80% of its filled states, over all its element's atoms, and its marks are the means around their 10% and 90% points. Its count includes its share of the bonds, so a formally empty shell has one too.", "Energies are from the valence-band top, and states are counted down to −12 eV, or −17 for Cl 3p. A shell may have gaps between its marks, so its centre is a mean and needn't be a level. Weight in a distant band can pull a mark far out, and the centre too.", "The shares of the highest filled and the lowest empty state are means over any states that are degenerate with them. Those within 0.3 eV can differ, since a flatter band nearby can outweigh that state.", "The rest of the states lies in shells that aren't named, such as most elements' outer s, or in no orbital, as between the atoms. Most metals' empty p shells aren't projected on, so their neighbours' counts and shares take in part of that weight.", "The remaining notes are on the crystal's structure and ground state.", "In our tests on compounds of Rh, Ir, Pd, Pt or Au with oxygen or a halogen, the gap in r²SCAN was typically 30 to 50% narrower than HSE06's, which may itself be too wide."], "values": {"filled_shells": {"Rh 4d": {"electrons_per_atom": 7.6, "centre_eV": -1.86, "lower_mark_eV": -4.1, "upper_mark_eV": -0.1}, "Cl 3p": {"electrons_per_atom": 5.5, "centre_eV": -2.3, "lower_mark_eV": -4.0, "upper_mark_eV": -1.0}}, "shares_within_0.3_eV_of_the_valence_band_top_percent": {"Rh 4d": 64, "Cl 3p": 34, "the rest": 2}, "shares_within_0.3_eV_of_the_conduction_band_bottom_percent": {"Rh 4d": 52, "Cl 3p": 42, "the rest": 6}, "shares_of_the_highest_filled_state_percent": {"Rh 4d": 61, "Cl 3p": 38, "the rest": 1}, "shares_of_the_lowest_empty_state_percent": {"Rh 4d": 53, "Cl 3p": 40, "the rest": 7}}, "structure": {"cell": {"a": 6.807, "c": 11.957}, "sites": [["Na", "2a", 0, 0, 0.25], ["Na", "4f", "1/3", "2/3", 0.5414], ["Rh", "2c", "1/3", "2/3", 0.25], ["Cl", "12i", 0.0573, 0.3801, 0.1343]], "relaxed_in": "r²SCAN", "starting_structure": "a calculated one from the Open Quantum Materials Database"}, "ground_state": {"method": "r²SCAN", "program": "our DFT code", "energy_above_hull_meV_per_atom": 11, "magnetic_order": "none"}, "run_times": {"this_property": ["Our DFT code, r²SCAN single point with density of states (20 atoms, 75 k-points, 500-point k-mesh for the density of states): 23 s on 16 vCPUs (AMD EPYC)."]}}